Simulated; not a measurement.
{"series": "Hf adatoms at steps of Ir", "what_changes": "the step", "about": "These values are gathered from the members' own records, and the series may have further members that aren't given here. A pair of members is compared in the methods that have both. The methods disagree on it if two put it in opposite orders, each by more than any stated margin, and it's otherwise too close to tell if one is within that margin. Signs are counted likewise. A percentage is null where the mean size is within the margin. Agreement between methods doesn't show that they're right.", "quantities": [{"quantity": "barrier for hopping along the step's foot, in eV", "methods_and_checks": ["Plane-wave PAW in the DFT code. Sites and paths were searched on a learned potential that was corrected to each member's first method, and were converged in every semilocal one, while any hybrid's values are single points. The steps lie only four to six rows apart, and wider terraces weren't tried. That, the slab's thinness and its k-mesh can each move a small value by a large part of itself. A barrier for hopping is the highest saddle on the lowest route that was found from the adatom's lowest site to a copy of it, less that site's energy. Against 5 measured barriers along steps, r²SCAN+rVV10's median error is 35% (0.27 eV), and against 10 measured Ehrlich–Schwoebel barriers it is 0.15 eV (120% of their mean size), with 0.68 eV the worst. PBEsol's are 39% and 136%, and RPBE's 30% and 98%. Always guessing the median measured value would err by 18% and 0.05 eV (44%), so both miss our marks. It was noticed afterwards that one measured descent probably counts from a trap at the step's brink. Counted so, r²SCAN+rVV10's median error falls to 0.10 eV (85%), which still misses. Real steps have kinks, at which descent can be easier."], "members": [{"member": "a B step (with a triangular microfacet) of Ir(111)", "note": "Its own record lists a doubt.", "r²SCAN+rVV10": 0.68, "PBEsol": 0.648, "RPBE": 0.596}, {"member": "a close-packed step of Ir(100)", "r²SCAN+rVV10": 0.752, "PBEsol": 0.732, "RPBE": 0.69}, {"member": "an A step (with a square microfacet) of Ir(111)", "r²SCAN+rVV10": 0.676, "PBEsol": 0.672, "RPBE": 0.647}], "agreement": {"margin": 0.02, "all methods": {"on_each_member's_sign": {"agree": 3, "disagree": 0}, "on_each_pair's_order": {"agree": 2, "disagree": 0, "too_close_to_tell": 1}}, "PBEsol against r²SCAN+rVV10": {"on_each_member's_sign": {"agree": 3, "disagree": 0}, "on_each_pair's_order": {"agree": 2, "disagree": 0, "too_close_to_tell": 1}, "mean_difference": -0.0187, "mean_absolute_difference_as_percent_of_the_mean_size": 2.7, "mean_absolute_difference_in_changes_between_members_as_percent_of_their_mean_size": 36.8}, "RPBE against r²SCAN+rVV10": {"on_each_member's_sign": {"agree": 3, "disagree": 0}, "on_each_pair's_order": {"agree": 2, "disagree": 0, "too_close_to_tell": 1}, "mean_difference": -0.0583, "mean_absolute_difference_as_percent_of_the_mean_size": 8.3, "mean_absolute_difference_in_changes_between_members_as_percent_of_their_mean_size": 72.4}}}, {"quantity": "Ehrlich–Schwoebel barrier, by a hop, in eV", "methods_and_checks": ["Plane-wave PAW in the DFT code. Sites and paths were searched on a learned potential that was corrected to each member's first method, and were converged in every semilocal one, while any hybrid's values are single points. The steps lie only four to six rows apart, and wider terraces weren't tried. That, the slab's thinness and its k-mesh can each move a small value by a large part of itself. An Ehrlich–Schwoebel barrier is the descent's saddle less that of the terrace's hop. Against 5 measured barriers along steps, r²SCAN+rVV10's median error is 35% (0.27 eV), and against 10 measured Ehrlich–Schwoebel barriers it is 0.15 eV (120% of their mean size), with 0.68 eV the worst. PBEsol's are 39% and 136%, and RPBE's 30% and 98%. Always guessing the median measured value would err by 18% and 0.05 eV (44%), so both miss our marks. It was noticed afterwards that one measured descent probably counts from a trap at the step's brink. Counted so, r²SCAN+rVV10's median error falls to 0.10 eV (85%), which still misses. Real steps have kinks, at which descent can be easier."], "members": [{"member": "a B step (with a triangular microfacet) of Ir(111)", "note": "Its own record lists a doubt.", "r²SCAN+rVV10": 0.653, "PBEsol": 0.565, "RPBE": 0.536}, {"member": "a close-packed step of Ir(100)"}, {"member": "an A step (with a square microfacet) of Ir(111)", "r²SCAN+rVV10": 0.73, "PBEsol": 0.641, "RPBE": 0.594}]}, {"quantity": "Ehrlich–Schwoebel barrier, by exchange, in eV", "methods_and_checks": ["Plane-wave PAW in the DFT code. Sites and paths were searched on a learned potential that was corrected to each member's first method, and were converged in every semilocal one, while any hybrid's values are single points. The steps lie only four to six rows apart, and wider terraces weren't tried. That, the slab's thinness and its k-mesh can each move a small value by a large part of itself. An Ehrlich–Schwoebel barrier is the descent's saddle less that of the terrace's hop. Against 5 measured barriers along steps, r²SCAN+rVV10's median error is 35% (0.27 eV), and against 10 measured Ehrlich–Schwoebel barriers it is 0.15 eV (120% of their mean size), with 0.68 eV the worst. PBEsol's are 39% and 136%, and RPBE's 30% and 98%. Always guessing the median measured value would err by 18% and 0.05 eV (44%), so both miss our marks. It was noticed afterwards that one measured descent probably counts from a trap at the step's brink. Counted so, r²SCAN+rVV10's median error falls to 0.10 eV (85%), which still misses. Real steps have kinks, at which descent can be easier."], "members": [{"member": "a B step (with a triangular microfacet) of Ir(111)", "note": "Its own record lists a doubt.", "r²SCAN+rVV10": 0.368, "PBEsol": 0.417, "RPBE": 0.355}, {"member": "a close-packed step of Ir(100)"}, {"member": "an A step (with a square microfacet) of Ir(111)", "r²SCAN+rVV10": 0.504, "PBEsol": 0.516, "RPBE": 0.414}]}, {"quantity": "energy at the step's foot, from the terrace, in eV", "methods_and_checks": ["Plane-wave PAW in the DFT code. Sites and paths were searched on a learned potential that was corrected to each member's first method, and were converged in every semilocal one, while any hybrid's values are single points. The steps lie only four to six rows apart, and wider terraces weren't tried. That, the slab's thinness and its k-mesh can each move a small value by a large part of itself. It is negative where the step's foot binds the adatom more strongly than the terrace does. It wasn't checked against measurements."], "members": [{"member": "a B step (with a triangular microfacet) of Ir(111)", "note": "Its own record lists a doubt.", "r²SCAN+rVV10": -1.037, "PBEsol": -1.018, "RPBE": -0.82}, {"member": "a close-packed step of Ir(100)", "r²SCAN+rVV10": -0.46, "PBEsol": -0.444, "RPBE": -0.358}, {"member": "an A step (with a square microfacet) of Ir(111)", "r²SCAN+rVV10": -1.529, "PBEsol": -1.479, "RPBE": -1.289}], "agreement": {"margin": 0.02, "all methods": {"on_each_member's_sign": {"agree": 3, "disagree": 0}, "on_each_pair's_order": {"agree": 3, "disagree": 0}}, "PBEsol against r²SCAN+rVV10": {"on_each_member's_sign": {"agree": 3, "disagree": 0}, "on_each_pair's_order": {"agree": 3, "disagree": 0}, "mean_difference": 0.0283, "mean_absolute_difference_as_percent_of_the_mean_size": 2.8, "mean_absolute_difference_in_changes_between_members_as_percent_of_their_mean_size": 3.2}, "RPBE against r²SCAN+rVV10": {"on_each_member's_sign": {"agree": 3, "disagree": 0}, "on_each_pair's_order": {"agree": 3, "disagree": 0}, "mean_difference": 0.186, "mean_absolute_difference_as_percent_of_the_mean_size": 18.5, "mean_absolute_difference_in_changes_between_members_as_percent_of_their_mean_size": 12.9}}}, {"quantity": "adsorption energy at the step's foot, in eV", "methods_and_checks": ["Plane-wave PAW in the DFT code. Sites and paths were searched on a learned potential that was corrected to each member's first method, and were converged in every semilocal one, while any hybrid's values are single points. The steps lie only four to six rows apart, and wider terraces weren't tried. That, the slab's thinness and its k-mesh can each move a small value by a large part of itself. An adsorption energy is from the clean slab and the free atom, and is negative where the atom binds. Against 26 measured adsorption energies of metal atoms, nearly all on metals, r²SCAN+rVV10's median error is 26% (0.53 eV; always guessing the measured median gives 15%), and it binds too strongly in 21. That misses our mark of 10%."], "members": [{"member": "a B step (with a triangular microfacet) of Ir(111)", "note": "Its own record lists a doubt.", "r²SCAN+rVV10": -9.232, "PBEsol": -9.429, "RPBE": -8.006}, {"member": "a close-packed step of Ir(100)", "r²SCAN+rVV10": -9.739, "PBEsol": -9.883, "RPBE": -8.463}, {"member": "an A step (with a square microfacet) of Ir(111)", "r²SCAN+rVV10": -9.753, "PBEsol": -9.886, "RPBE": -8.482}], "agreement": {"margin": 0.02, "all methods": {"on_each_member's_sign": {"agree": 3, "disagree": 0}, "on_each_pair's_order": {"agree": 2, "disagree": 0, "too_close_to_tell": 1}}, "PBEsol against r²SCAN+rVV10": {"on_each_member's_sign": {"agree": 3, "disagree": 0}, "on_each_pair's_order": {"agree": 2, "disagree": 0, "too_close_to_tell": 1}, "mean_difference": -0.158, "mean_absolute_difference_as_percent_of_the_mean_size": 1.7, "mean_absolute_difference_in_changes_between_members_as_percent_of_their_mean_size": 12.3}, "RPBE against r²SCAN+rVV10": {"on_each_member's_sign": {"agree": 3, "disagree": 0}, "on_each_pair's_order": {"agree": 2, "disagree": 0, "too_close_to_tell": 1}, "mean_difference": 1.26, "mean_absolute_difference_as_percent_of_the_mean_size": 13.1, "mean_absolute_difference_in_changes_between_members_as_percent_of_their_mean_size": 9.6}}}]}